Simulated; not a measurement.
{"formula": "Zr2Ir6B", "space_group": "Fm-3m", "property": "surface energy and work function", "of": {"face": "(1 1 1)", "termination": "ZrIr3, with B at 1.19 Å beneath it as cut"}, "method": {"name": "r²SCAN on a slab", "program": "dft", "known_error": "In our r²SCAN tests, work functions were 0.2 eV too low on average and up to 0.7 (37 faces of 16 crystals), and five elements' mean surface energies within 21% of measurement; compounds' are untested."}, "notes": ["The surface stress is rough: in our test on one face of a metal, it went from 0.8 to 1.9 N/m with the mesh and the thickness.", "The cut breaks 21.3 Ir–Ir (2.76 Å) and 21.3 Zr–Ir (2.85 Å) bonds per nm², for the two new faces together.", "The slab is bare and stoichiometric. A learned potential (PET-OMat) chose its cut and starting positions, from which r²SCAN relaxed it. A reconstruction may have been missed, and no other thickness was tried.", "The values leave out spin–orbit coupling."], "values": {"surface_energy_J_per_m2": 2.56, "work_function_eV": 5.22, "tensile_surface_stress_averaged_over_directions_N_per_m": 2.3, "outer_atoms_move_out_from_slab_middle_A": {"Zr": 0.0, "Ir": -0.1}}, "structure": {"cell": {"a": 8.072}, "sites": [["Zr", "8c", 0.25, 0.25, 0.25], ["Ir", "24e", 0.258, 0, 0], ["B", "4a", 0, 0, 0]], "relaxed_in": "r²SCAN", "starting_structure": "a calculated one from the Materials Project", "slab": {"atoms": 27, "thickness_A": 14.0, "surface_cell": {"a": 5.71, "b": 5.71, "gamma": 120.0}}}, "ground_state": {"method": "r²SCAN", "program": "dft", "energy_above_hull_meV_per_atom": 0, "magnetic_order": "none"}, "run_times": {"this_property": ["The learned potential PET-OMat, first guess at the structure, which DFT may not use (9 atoms): 9 s on 4 vCPUs (AMD EPYC).", "The learned potential PET-OMat, screening and relaxations of candidate slabs, 3 runs (at most 112 atoms): from 25 s (1 face) to 61 s (7 faces) on 16 vCPUs, summing to 2.1 min.", "r²SCAN relaxation in a fixed cell, 3 runs (cell with vacuum): from 15 s (27 atoms, 49 k-points, 4 steps) to 32 s (36 atoms, 35 k-points, 5 steps) on 16 vCPUs (AMD EPYC), summing to 74 s.", "r²SCAN single point, 3 runs (cell with vacuum): from 17 s (27 atoms, 100 k-points) to 36 s (36 atoms, 70 k-points) on 16 vCPUs (AMD EPYC), summing to 86 s.", "r²SCAN single point, 3 runs (9 atoms): from 52 s (1,400 k-points) to 1.9 min (1,610 k-points) on 4 vCPUs (AMD EPYC), summing to 3.9 min.", "Together these used 92 vCPU-minutes.", "These runs were for 3 cuts of its faces together."]}}